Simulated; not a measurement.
{"formula": "Si", "space_group": "Fd-3m", "property": "relaxed structure and ground state", "method": {"name": "LAK", "program": "VASP 6.6.1", "in_general": "The crystal is relaxed with density functional theory in VASP, a plane-wave PAW code, using LAK, a meta-GGA functional, with spin. DFT starts from a learned potential's guess (PET-MAD or PET-OMat) where that lies near the starting structure, and from the starting structure too where the guess goes far. A few collinear magnetic orders are tried wherever a moment survives, and the relaxation keeps the starting symmetry unless such an order lowers it. All this is at 0 K, for perfectly ordered crystals, without zero-point energy, spin–orbit coupling, a Hubbard U or long-range dispersion forces. VASP gives the energies, forces and stresses, and our own optimiser moves the atoms and the cell, with the stress corrected for the finite cutoff."}, "structure": {"origin_choice": 2, "cell": {"a": 5.466}, "sites": [["Si", "8a", 0.125, 0.125, 0.125]], "relaxed_in": "LAK", "starting_structure": "a measured one from the Crystallography Open Database", "before_relaxation": {"space_group": "Fd-3m", "origin_choice": 2, "cell": {"a": 5.431}, "sites": [["Si", "8a", 0.125, 0.125, 0.125]]}}, "values": {"volume_Å3_per_atom": 20.41, "density_g_per_cm3": 2.28, "formation_energy_eV_per_atom": 0.0, "band_gap_eV": 1.19, "least_direct_gap_eV": 2.96, "magnetic_order": "none"}, "measured": ["Measured at an unlisted temperature: a = 5.431 Å (Nyman et al., Journal of the American Chemical Society, 2009; COD 4104917). The relaxed volume is 1.9% larger."], "notes_on_the_results": {"notes": ["Relaxed Si: space group Fd-3m, 2 atoms in the primitive cell, 20.41 Å³ per atom, 2.28 g/cm³", "Neighbours: Si has 4 Si at 2.37 Å [tetrahedron].", "Formation energy: 0.000 eV per atom, from Si (space group Fd-3m).", "Magnetism: no moments survive from a start with parallel spins.", "Band gap (LAK): 1.19 eV, indirect, from Γ to a point near k = (0.82, 0, 0). The least direct gap is 2.96 eV, at Γ. Here k is in the reciprocal axes of the conventional cell."]}, "run_times": {"this_calculation": ["VASP, LAK single point, 2 runs (2 atoms): 10 s (5×5×5 k-mesh, spin-polarised, light settings) and 12 s (8×8×8 k-mesh) on 4 vCPUs (AMD EPYC).", "The learned potential PET-OMat, finite-difference Hessian to precondition DFT's relaxation (2 atoms): 13 s on 4 vCPUs (Intel Xeon).", "VASP, LAK relaxation (2 atoms, 5×5×5 k-mesh, 3 steps): 19 s on 4 vCPUs (AMD EPYC).", "VASP, LAK single point with band energies (2 atoms, 6×6×6 k-mesh, bands at 89 k-points): 34 s on 4 vCPUs (AMD EPYC).", "Together these used 5.9 vCPU-minutes."]}}